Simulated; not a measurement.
{"formula": "CsCo2P2", "space_group": "I4/mmm", "property": "plasma frequency and Fermi velocity", "method": {"name": "r²SCAN", "program": "The DFT code and BoltzTraP2 26.3.1", "known_error": "In our tests on 28 metals, its plasma frequencies missed the measured ones by 13% in the median and were mostly too high, most of all in the magnets Fe and FeSn, at 1.7 and 2.6 times the measured."}, "notes": ["BoltzTraP2 interpolated the bands from 180 irreducible k-points. The sums over the Fermi surface are at 300 K, without spin–orbit coupling. The plasma frequency is Drude's, unscreened. All electrons are taken to have one mean free path λ, which isn't calculated. Correlations that make electrons heavier are left out."], "structure": {"cell": {"a": 3.67, "c": 14.594}, "sites": [["Cs", "2a", 0, 0, 0], ["Co", "4d", 0, 0.5, 0.25], ["P", "4e", 0, 0, 0.3309]], "relaxed_in": "r²SCAN", "starting_structure": "a calculated one from the Materials Cloud three-dimensional crystals database, as copied in the data set Massive Atomic Diversity"}, "values": {"plasma_frequency_eV": 3.15, "rms_fermi_velocity_1e5_m_per_s": 4.67, "resistivity_times_mean_free_path_1e-16_ohm_m2": 24.2, "lowest_plasma_frequency_eV": 1.01, "highest_plasma_frequency_eV": 3.79, "resistivity_times_mean_free_path_along_best_axis_1e-16_ohm_m2": 16.7, "resistivity_times_mean_free_path_along_worst_axis_1e-16_ohm_m2": 237}, "ground_state": {"method": "r²SCAN", "program": "dft", "energy_above_hull_meV_per_atom": 0, "magnetic_order": "none"}, "notes_on_the_results": {"notes": ["The plasma frequency is 3.79 eV in the ab plane and 1.01 along c, with a root mean square of 3.15. On their own k-mesh, these sums have 0.34 states per eV and atom at the Fermi level.", "The resistivity times λ is 16.7 × 10⁻¹⁶ Ω m² in the ab plane and 237 along c, with a harmonic mean of 24.2."]}, "run_times": {"this_property": ["r²SCAN single point with band energies, 3 runs (5 atoms, 512 k-points): from 10 s (bands at 87 k-points) to 20 s (bands at 320 k-points) on 4 vCPUs (AMD EPYC), summing to 42 s.", "BoltzTraP2, band interpolation and Boltzmann transport, 2 runs (5 atoms, 6 bands): 3 s (87 irreducible k-points) and 4 s (180 irreducible k-points) on 4 vCPUs (AMD EPYC).", "Together these used 3.3 vCPU-minutes."]}}